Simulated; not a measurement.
{"formula": "FeGa3", "space_group": "P4_2/mnm", "property": "band gap", "method": {"name": "HSE06, without phonons or spin–orbit coupling, but for the values that name the coupling", "program": "dft", "known_error": "In our tests on eight compounds of Cr, Fe, Co or Ni without moments, HSE06's gap was always wider than the measured one, by 0.5 to 2.3 eV, about as much as it lay above plain r²SCAN's."}, "notes": ["HSE06's band edges were sought on its k-mesh, at points where the ground state's bands lie at or near their edges, and where its own levels pointed to a narrower gap. So a place that symmetry doesn't fix is usually taken from those bands, and is only rough.", "Coordinates of k are in the reciprocal axes of the conventional cell."], "structure": {"cell": {"a": 6.185, "c": 6.495}, "sites": [["Fe", "4f", 0.157, 0.157, 0], ["Ga", "4c", 0, 0.5, 0], ["Ga", "8j", 0.3447, 0.3447, 0.2637]], "relaxed_in": "r²SCAN", "starting_structure": "a measured one from the Crystallography Open Database"}, "values": {"band_gap_eV": 0.97, "gap_type": "indirect", "valence_top_at": "A", "conduction_bottom_at": "near k = (0, 0, 0.39)", "least_direct_gap_eV": 1.54, "least_direct_gap_at": "near k = (0.33, 0.33, 0.33)", "band_gap_with_spin_orbit_eV": 0.97}, "ground_state": {"method": "r²SCAN", "program": "dft", "energy_above_hull_meV_per_atom": 0, "band_gap_eV": 0.61, "magnetic_order": "none"}, "notes_on_the_results": {"notes": ["Spin–orbit coupling doesn't change the gap in r²SCAN on this structure, and so is taken not to change HSE06's."]}, "run_times": {"this_property": ["HSE06 single point with band energies (16 atoms, 54 k-points, bands at 3 k-points): 81 s on 16 vCPUs (AMD EPYC).", "r²SCAN+SOC single point with band energies (16 atoms, 54 k-points, with a search for the band edges): 3.3 min on 16 vCPUs (AMD EPYC).", "Together these used 75 vCPU-minutes.", "Of these, the runs added for a study of the band edges with spin–orbit coupling used 53 vCPU-minutes."]}}